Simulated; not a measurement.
{"formula": "Cr2Se2IBr", "space_group": "Pmm2", "property": "Bader charges", "method": {"name": "r²SCAN+rVV10, with Bader's analysis of the density", "program": "our DFT code", "known_error": "In our tests on over 100 crystals, our DFT code's and VASP's mean charges of an element differed by 0.01 e in the median, and by about 0.3 e at most, in perchlorates, where our DFT code's match a calculation with all the electrons."}, "notes": ["Sites are numbered by element in the order of the structure's list, and are given only where an element's atoms differ by 0.05 e or more.", "A Bader charge is not an oxidation state: in a salt it's usually smaller, and in an alloy it also counts how the atoms share the space.", "Our own script averages the atoms' charges, and gives any maximum of the density on a bond between two like atoms of a non-metal or metalloid to those atoms.", "The values leave out spin–orbit coupling.", "The remaining notes are on the crystal's structure and ground state.", "The ground state's two gaps alone don't show whether spin–orbit coupling has inverted the bands.", "Without a U, the gap in r²SCAN+rVV10 of a compound with moments on an open d shell can be several times too narrow.", "With spin–orbit coupling a gap in r²SCAN+rVV10 is usually too narrow, unless the bands are inverted, so it needn't be nearer the real one than the gap without.", "r²SCAN+rVV10 can choose the wrong magnetic order, or give one to a crystal that really has none."], "caution": "The crystal's structure or ground state is in some doubt; see the notes after the results.", "values": {"mean_charges_e": {"Cr": 1.29, "Se": -0.8, "I": -0.41, "Br": -0.56}, "charges_of_unlike_sites_e": {"Cr1": 1.33, "Cr2": 1.25}, "mean_basin_volumes_Å3": {"Cr": 10.7, "Se": 27.0, "I": 42.8, "Br": 34.7}}, "structure": {"cell": {"a": 3.696, "b": 5.013, "c": 8.259}, "sites": [["Cr", "1a", 0, 0, 0], ["Cr", "1d", 0.5, 0.5, 0.2571], ["Se", "1b", 0, 0.5, 0.0497], ["Se", "1c", 0.5, 0, 0.2077], ["I", "1b", 0, 0.5, 0.4948], ["Br", "1c", 0.5, 0, 0.7902]], "relaxed_in": "r²SCAN+rVV10", "starting_structure": "a calculated one, made by putting other elements into a structure from the Materials Project or the Crystallography Open Database and relaxing it with the learned potential PET-OMat"}, "ground_state": {"method": "r²SCAN+rVV10", "program": "our DFT code", "energy_above_hull_meV_per_atom": 11, "magnetic_order": "ferromagnetic", "kind_of_order_is_decided_in_this_method": false}, "notes_on_the_results": {"notes": ["The remaining notes are on the crystal's structure and ground state.", "The magnetic order is undecided, since the lowest states are too close to rank with confidence.", "The gap depends on the order: in r²SCAN+rVV10 and on the same k-points, another state, with opposed spins and no net moment, has a gap that is 0.10 eV wider."]}, "run_times": {"this_property": ["Our DFT code, r²SCAN+rVV10 single point with Bader charges (6 atoms, 280 k-points, spin-polarised): 1.7 min on 4 vCPUs (Intel Xeon)."]}}